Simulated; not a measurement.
{"material": "amorphous Si₀.₉Mg₀.₁O₁.₉ on GaSb", "family": "amorphous insulators on silicon, germanium and other cubic channels", "design": {"channel": "GaSb", "host": "Si", "guest": "Mg", "share": 0.1, "nitrogen": 0}, "what": "one cell of amorphous Si₀.₉Mg₀.₁O₁.₉", "formula": "Mg4O76Si36", "method": "Quenched from the melt with the learned potential PET-MAD, which also gave the vibrations, and relaxed with its cell in r²SCAN (our DFT code). The gap with vibrations is from one snapshot, so its difference from the gap at rest is noisy. A gap is at Γ. It passes over one filled level for every 20 anions, and up to as many empty ones that are spread over fewer than ten atoms. The optical permittivity is from r²SCAN in VASP.", "check_against_measurements": {"summary": "This method failed its check, against internal photoemission from one group on 12 channels and photoemission from seven groups on silicon. Between channels, a change in the insulator's conduction edge over the channel's valence edge was 0.68 eV off (root mean square), where 0.5 was allowed and predicting no change gives 0.70. A change of insulator was 0.69 eV off for electrons, against 0.64, and 0.87 for holes, against 0.92. Without silica, both were about twice as far off as predicting no change. Against internal photoemission, the conduction edges of insulators other than silica lay 0.5 eV too low on silicon, on average, and 0.5 eV too high on germanium. Barriers for holes were 0.7 eV too high on average, and Al₂O₃'s and HfO₂'s on silicon 0.9 to 2.3 eV too high. Nine of the alloy channels weren't compared, SiGe among them. The channel's gap, which the barrier for electrons subtracts, is unchecked, as are the density, the permittivity and the bonds.", "properties": {}}, "caveats": ["By our own rule, a cell is partly crystallised if its cations' strongest Bragg peak is over half a perfect crystal's. Glassy ones have 0.15 to 0.4 of it, and some lie between.", "The hybrid's gaps of these glasses can miss those of real films by about 2 eV either way. Silica's is 9.9 eV against a measured 8.9 (Afanas'ev and Stesmans, 2000)."], "quench_ps": 13.8, "partly_crystallised": false, "density_g_cm3": 2.314, "optical_permittivity_zz": 2.203, "gap_ev": {"r2scan": 5.206, "hse06": 6.31, "dielectric_dependent_pbe0": 9.175, "dielectric_dependent_pbe0_with_vibrations": 9.197}, "cations": {"Mg": {"anions_around": 4.0, "median_bond_angstrom": 1.978}, "Si": {"anions_around": 4.0, "median_bond_angstrom": 1.619}}, "largest_force_left_ev_angstrom": 0.023, "structure_from_learned_potential": {"lattice_angstrom": [[11.887, 0.0, 0.0], [0.0, 11.887, 0.0], [0.0, 0.0, 11.887]], "sites_fractional": [["O", 0.2818, 0.8115, 0.3799], ["O", 0.1293, 0.6716, 0.6848], ["O", 0.5775, 0.4642, 0.5732], ["O", 0.4854, 0.0692, 0.5783], ["Si", 0.4429, 0.7093, 0.8515], ["Si", 0.8599, 0.0449, 0.1049], ["Si", 0.8349, 0.3855, 0.3818], ["Si", 0.1528, 0.5383, 0.1955], ["O", 0.6819, 0.3321, 0.074], ["O", 0.0676, 0.5424, 0.5152], ["O", 0.2552, 0.1344, 0.8886], ["Si", 0.5651, 0.9236, 0.8626], ["O", 0.7957, 0.8605, 0.6653], ["O", 0.0591, 0.4654, 0.7234], ["Si", 0.0832, 0.3307, 0.7395], ["Si", 0.1749, 0.0226, 0.8819], ["Si", 0.7854, 0.6039, 0.7086], ["O", 0.0659, 0.5651, 0.0927], ["O", 0.9068, 0.6101, 0.6471], ["Si", 0.476, 0.9495, 0.6379], ["O", 0.8376, 0.8379, 0.277], ["Si", 0.9789, 0.178, 0.2978], ["O", 0.5504, 0.7894, 0.8464], ["Si", 0.5371, 0.5069, 0.9204], ["O", 0.1305, 0.9023, 0.2278], ["O", 0.5681, 0.2559, 0.4955], ["Si", 0.3388, 0.1388, 0.3434], ["O", 0.9229, 0.2843, 0.3568], ["O", 0.8739, 0.3739, 0.0849], ["O", 0.0237, 0.1014, 0.3994], ["O", 0.1652, 0.9864, 0.0157], ["O", 0.0044, 0.6681, 0.8964], ["O", 0.8319, 0.7074, 0.0247], ["Si", 0.985, 0.1056, 0.7251], ["O", 0.4181, 0.2667, 0.6603], ["O", 0.9551, 0.7104, 0.426], ["O", 0.2271, 0.2833, 0.0524], ["O", 0.6908, 0.9612, 0.8324], ["O", 0.0553, 0.0747, 0.836], ["Si", 0.0909, 0.908, 0.0968], ["Si", 0.6248, 0.9022, 0.1038], ["Si", 0.0137, 0.9972, 0.486], ["O", 0.5503, 0.9253, 0.2107], ["Si", 0.3322, 0.594, 0.026], ["O", 0.9069, 0.5009, 0.3716], ["O", 0.4922, 0.5846, 0.8162], ["O", 0.7455, 0.3836, 0.2799], ["O", 0.7425, 0.7804, 0.4684], ["Si", 0.6996, 0.365, 0.7919], ["O", 0.1041, 0.7793, 0.0513], ["Si", 0.3893, 0.8051, 0.4668], ["Si", 0.8835, 0.7338, 0.9023], ["Si", 0.2293, 0.2639, 0.9185], ["O", 0.6853, 0.6671, 0.6401], ["O", 0.1039, 0.5986, 0.306], ["O", 0.112, 0.9088, 0.4566], ["O", 0.6341, 0.5823, 0.9784], ["O", 0.7669, 0.3674, 0.4963], ["Si", 0.1963, 0.9122, 0.348], ["Mg", 0.7907, 0.9878, 0.3212], ["O", 0.6557, 0.0232, 0.3842], ["Si", 0.0952, 0.6559, 0.9961], ["O", 0.9869, 0.2414, 0.7017], ["Si", 0.0395, 0.5782, 0.6436], ["O", 0.8964, 0.932, 0.4591], ["O", 0.3502, 0.2011, 0.4637], ["O", 0.7864, 0.3017, 0.8767], ["O", 0.5541, 0.9486, 0.9954], ["Si", 0.8108, 0.9357, 0.777], ["O", 0.0752, 0.2062, 0.2066], ["O", 0.4823, 0.8852, 0.4095], ["O", 0.6426, 0.7666, 0.0993], ["Si", 0.3233, 0.3476, 0.7114], ["Si", 0.4571, 0.1988, 0.5486], ["O", 0.8406, 0.1536, 0.0254], ["O", 0.8812, 0.0996, 0.2335], ["Mg", 0.2427, 0.5847, 0.7671], ["O", 0.2535, 0.0341, 0.349], ["O", 0.9639, 0.9611, 0.0841], ["O", 0.1986, 0.3026, 0.672], ["O", 0.2761, 0.5866, 0.1499], ["Si", 0.6972, 0.7967, 0.5946], ["Si", 0.7585, 0.4207, 0.1514], ["Si", 0.7117, 0.6554, 0.0645], ["Mg", 0.4629, 0.5651, 0.6081], ["Si", 0.0074, 0.5873, 0.4023], ["Si", 0.7978, 0.2831, 0.01], ["O", 0.3981, 0.7058, 0.9834], ["O", 0.5822, 0.866, 0.6137], ["O", 0.3226, 0.3385, 0.8505], ["O", 0.7945, 0.6772, 0.8209], ["Si", 0.5405, 0.9832, 0.334], ["O", 0.5862, 0.3943, 0.8648], ["O", 0.4176, 0.6834, 0.5084], ["Si", 0.1895, 0.2795, 0.1823], ["O", 0.2153, 0.6007, 0.9412], ["O", 0.6744, 0.2918, 0.6822], ["O", 0.7589, 0.4788, 0.7478], ["O", 0.8908, 0.8656, 0.866], ["O", 0.4595, 0.091, 0.31], ["Mg", 0.2334, 0.8172, 0.6909], ["O", 0.3342, 0.4791, 0.6805], ["O", 0.1635, 0.4068, 0.2217], ["O", 0.3415, 0.7195, 0.7651], ["O", 0.108, 0.3109, 0.8729], ["Si", 0.6439, 0.3512, 0.5592], ["O", 0.3619, 0.8827, 0.5886], ["O", 0.7428, 0.976, 0.1147], ["Si", 0.8602, 0.8041, 0.4025], ["O", 0.86, 0.0581, 0.7475], ["O", 0.7417, 0.5561, 0.154], ["O", 0.4245, 0.4942, 0.0028], ["O", 0.0293, 0.0403, 0.6129], ["O", 0.4747, 0.9748, 0.7737], ["O", 0.2122, 0.9248, 0.8026], ["O", 0.2914, 0.2286, 0.2536]]}, "structure_after_r2scan": {"lattice_angstrom": [[11.851, 0.085, 0.066], [0.085, 11.716, 0.012], [0.066, 0.012, 12.012]], "sites_fractional": [["O", 0.287, 0.8145, 0.3809], ["O", 0.1283, 0.6749, 0.6792], ["O", 0.5858, 0.4624, 0.5802], ["O", 0.48, 0.0694, 0.5759], ["Si", 0.4406, 0.7084, 0.8517], ["Si", 0.8619, 0.0401, 0.1054], ["Si", 0.8364, 0.3855, 0.3795], ["Si", 0.1488, 0.5358, 0.1921], ["O", 0.6836, 0.325, 0.0767], ["O", 0.0669, 0.5445, 0.5106], ["O", 0.2539, 0.1348, 0.8821], ["Si", 0.5575, 0.9284, 0.8641], ["O", 0.7927, 0.8609, 0.6715], ["O", 0.0605, 0.4681, 0.7192], ["Si", 0.0832, 0.3315, 0.7382], ["Si", 0.1739, 0.0225, 0.8801], ["Si", 0.7876, 0.6033, 0.7117], ["O", 0.0631, 0.5649, 0.0905], ["O", 0.9061, 0.613, 0.6439], ["Si", 0.4712, 0.9515, 0.6407], ["O", 0.8272, 0.8494, 0.2847], ["Si", 0.9788, 0.1749, 0.2929], ["O", 0.5459, 0.792, 0.8471], ["Si", 0.5394, 0.5022, 0.9182], ["O", 0.1433, 0.9106, 0.2277], ["O", 0.5762, 0.2537, 0.4991], ["Si", 0.3377, 0.1424, 0.3443], ["O", 0.9301, 0.2884, 0.3485], ["O", 0.8739, 0.3745, 0.086], ["O", 0.0162, 0.0982, 0.3975], ["O", 0.1666, 0.9896, 0.0135], ["O", 0.0096, 0.6789, 0.899], ["O", 0.8328, 0.7002, 0.0263], ["Si", 0.9836, 0.1056, 0.7245], ["O", 0.4207, 0.2686, 0.6587], ["O", 0.9523, 0.7143, 0.4218], ["O", 0.2253, 0.2813, 0.0487], ["O", 0.6819, 0.9694, 0.8308], ["O", 0.053, 0.0738, 0.8342], ["Si", 0.0996, 0.9097, 0.0995], ["Si", 0.6256, 0.9029, 0.0993], ["Si", 0.0109, 0.9955, 0.4873], ["O", 0.5613, 0.924, 0.2128], ["Si", 0.332, 0.5887, 0.0243], ["O", 0.9034, 0.5045, 0.3704], ["O", 0.4939, 0.5827, 0.8164], ["O", 0.7448, 0.3799, 0.2815], ["O", 0.7392, 0.7798, 0.4759], ["Si", 0.706, 0.3603, 0.7924], ["O", 0.1168, 0.7782, 0.0578], ["Si", 0.3933, 0.8056, 0.4677], ["Si", 0.883, 0.7355, 0.9061], ["Si", 0.2279, 0.2653, 0.9155], ["O", 0.6838, 0.6669, 0.6488], ["O", 0.1013, 0.5987, 0.302], ["O", 0.1076, 0.9039, 0.4535], ["O", 0.6384, 0.5754, 0.9738], ["O", 0.774, 0.3619, 0.4957], ["Si", 0.199, 0.916, 0.3513], ["Mg", 0.791, 0.0018, 0.3366], ["O", 0.6496, 0.035, 0.3866], ["Si", 0.0981, 0.6577, 0.9975], ["O", 0.9866, 0.2433, 0.7009], ["Si", 0.0396, 0.5809, 0.6382], ["O", 0.8909, 0.9336, 0.4673], ["O", 0.3588, 0.2135, 0.4572], ["O", 0.7922, 0.2996, 0.8794], ["O", 0.5478, 0.9518, 0.9966], ["Si", 0.8045, 0.9399, 0.7805], ["O", 0.0764, 0.1954, 0.2011], ["O", 0.488, 0.8832, 0.4099], ["O", 0.6387, 0.765, 0.0895], ["Si", 0.3232, 0.3484, 0.7108], ["Si", 0.4602, 0.2023, 0.5465], ["O", 0.8506, 0.1513, 0.0259], ["O", 0.8773, 0.1001, 0.2322], ["Mg", 0.2384, 0.5855, 0.7667], ["O", 0.2492, 0.0416, 0.3669], ["O", 0.969, 0.9556, 0.0915], ["O", 0.2001, 0.3, 0.6727], ["O", 0.2741, 0.5797, 0.1468], ["Si", 0.6954, 0.797, 0.6015], ["Si", 0.7557, 0.4164, 0.1534], ["Si", 0.7097, 0.6507, 0.0617], ["Mg", 0.4658, 0.5633, 0.6103], ["Si", 0.0054, 0.5892, 0.3991], ["Si", 0.802, 0.2808, 0.0114], ["O", 0.3958, 0.7032, 0.9826], ["O", 0.5792, 0.8676, 0.6184], ["O", 0.3214, 0.341, 0.8484], ["O", 0.8001, 0.6751, 0.8235], ["Si", 0.5418, 0.9833, 0.3331], ["O", 0.5892, 0.3878, 0.862], ["O", 0.4219, 0.6822, 0.5098], ["Si", 0.187, 0.2749, 0.1774], ["O", 0.2158, 0.5965, 0.9404], ["O", 0.6855, 0.2857, 0.6832], ["O", 0.7654, 0.4756, 0.7494], ["O", 0.8808, 0.8704, 0.873], ["O", 0.4526, 0.085, 0.3027], ["Mg", 0.2318, 0.8166, 0.6888], ["O", 0.333, 0.4811, 0.6788], ["O", 0.1543, 0.4021, 0.2184], ["O", 0.3401, 0.7185, 0.7657], ["O", 0.1062, 0.3144, 0.8708], ["Si", 0.6526, 0.3474, 0.5628], ["O", 0.3607, 0.8832, 0.5881], ["O", 0.7452, 0.9723, 0.0994], ["Si", 0.8533, 0.8077, 0.4058], ["O", 0.8576, 0.0608, 0.7471], ["O", 0.7325, 0.553, 0.1554], ["O", 0.4272, 0.4889, 0.0012], ["O", 0.0291, 0.0399, 0.6121], ["O", 0.4667, 0.9792, 0.7747], ["O", 0.2116, 0.9218, 0.8029], ["O", 0.2892, 0.2275, 0.2504]]}, "run_times": ["r²SCAN and HSE06 on the channel's crystal in our DFT code (8 atoms): 64 s on 16 vCPUs (AMD EPYC).", "melt, quench and vibrations of the glass with PET-MAD, 6 runs (116 atoms): 1,085 to 1,237 s each on 4 vCPUs (Intel Xeon).", "r²SCAN relaxation of the glass in our DFT code, 6 runs (116 atoms): 180 to 485 s each on 16 vCPUs (AMD EPYC, Intel Xeon).", "levels of the glass in our DFT code, once with HSE06 and twice with dielectric-dependent PBE0, 6 runs (116 atoms): 208 to 313 s each on 16 vCPUs (AMD EPYC).", "melt and quench of the insulator on the channel with PET-MAD, 10 runs (274 atoms): 1,250 to 1,542 s each on 16 vCPUs (AMD EPYC).", "r²SCAN relaxation of the stack in our DFT code, 10 runs (274 atoms): 437 to 1,394 s each on 16 vCPUs (Intel Xeon)."]}